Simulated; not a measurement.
{"material": "amorphous In₀.₆Al₀.₄O₁.₅ on GaN", "family": "amorphous insulators on GaN and silicon carbide", "design": {"channel": "GaN", "host": "In", "guest": "Al", "share": 0.4, "nitrogen": 0}, "what": "one periodic stack of amorphous In₀.₆Al₀.₄O₁.₅ and GaN(0001), with two interfaces", "formula": "Al20Ga120In30H18N120O84", "method": "Quenched from the melt with the learned potential PET-MAD, and partly relaxed in r²SCAN with the channel's inner planes held. The barriers use this stack's line-up, HSE06 edges for the channel, and dielectric-dependent PBE0 edges for the vibrating glass. The channel is two mirrored halves, whose backs are capped with hydrogen and face each other across a gap.", "check_against_measurements": {"summary": "Barriers for holes were compared with 18 photoemission values from three groups, mostly of simple oxides on GaN. A change of insulator within one group's values was 0.63 eV off, against 1.03 eV for predicting no change, but among the metal oxides alone it was hardly better than predicting no change. Barriers for electrons failed the same check (1.6 eV off, no better than no change), and oxynitrides, the interface's own dipole and the other properties are unchecked.", "properties": {"barrier for holes": {"bar": "missed, with an error in a change of 0.63 eV, where 0.5 was allowed and predicting no change gives 1.03", "least_change_taken_as_resolved": "0.65 eV"}}, "failed": {"barrier for electrons": "an error in a change of 1.63 eV, against a bar of 0.50 and 1.60 for predicting no change"}}, "known_limit": "Against 12 measured cases on GaN and SiC, ten of this method's conduction edges were within about 0.8 eV, as often high as low. MgO's was about 3 eV too low, and that of an oxide of Al and Ti 1.5 eV too high. So a change in the barrier for electrons between insulators was no better than predicting none.", "caveats": ["By our own rule, a cell is partly crystallised if its cations' strongest Bragg peak is over half a perfect crystal's. Glassy ones have 0.15 to 0.4 of it, and some lie between.", "The hybrid's gaps of these glasses can miss those of real films by about 2 eV either way. Silica's is 9.9 eV against a measured 8.9 (Afanas'ev and Stesmans, 2000), and MgO's barriers on GaN are 2.3 eV for holes and 0.1 for electrons, against a measured 1.2 and 2.8 (Supardan and colleagues, 2019)."], "quench_ps": 13.8, "partly_crystallised": false, "strongest_bragg_peak_of_the_cations": 0.209, "barriers_ev": {"electrons": -0.287, "holes": 1.033}, "r2scan_gap_at_one_k_point_ev": 1.642, "largest_force_left_ev_angstrom": 0.136, "structure_from_learned_potential": {"lattice_angstrom": [[9.567, 5.524, 0.0], [-9.567, 5.524, 0.0], [0.0, 0.0, 46.732]], "sites_fractional": [["Ga", 0.9981, 0.4999, 0.6012], ["Ga", 0.1614, 0.8303, 0.6014], ["Ga", 0.9981, 0.0019, 0.6006], ["Ga", 0.1705, 0.3376, 0.6005], ["Ga", 0.3333, 0.6656, 0.602], ["Ga", 0.3312, 0.1661, 0.5966], ["Ga", 0.5038, 0.5047, 0.5988], ["Ga", 0.6692, 0.8361, 0.5993], ["Ga", 0.4949, 0.9978, 0.603], ["Ga", 0.6632, 0.3308, 0.6005], ["Ga", 0.8363, 0.6687, 0.5992], ["Ga", 0.8317, 0.1672, 0.603], ["N", 0.1663, 0.6649, 0.5871], ["N", 0.3297, 0.9958, 0.5866], ["N", 0.1646, 0.1685, 0.5859], ["N", 0.335, 0.5026, 0.5864], ["N", 0.4994, 0.8345, 0.5881], ["N", 0.5, 0.3352, 0.586], ["N", 0.6708, 0.6705, 0.5853], ["N", 0.834, 0.0049, 0.5867], ["N", 0.6637, 0.1628, 0.5875], ["N", 0.83, 0.4978, 0.5865], ["N", 0.0004, 0.8373, 0.5864], ["N", 0.9999, 0.3331, 0.5882], ["Ga", 0.1667, 0.6662, 0.5455], ["Ga", 0.333, 0.9982, 0.545], ["Ga", 0.1657, 0.1669, 0.5445], ["Ga", 0.3333, 0.5006, 0.5449], ["Ga", 0.4995, 0.8337, 0.5457], ["Ga", 0.5009, 0.3342, 0.5444], ["Ga", 0.6676, 0.6674, 0.5443], ["Ga", 0.8338, 0.0013, 0.5451], ["Ga", 0.6662, 0.1654, 0.5457], ["Ga", 0.8329, 0.4995, 0.545], ["Ga", 0.0006, 0.8343, 0.5449], ["Ga", 0.9996, 0.333, 0.5458], ["N", 0.0, 0.5, 0.5311], ["N", 0.1667, 0.8333, 0.5311], ["N", 0.0, 0.0, 0.5311], ["N", 0.1667, 0.3333, 0.5311], ["N", 0.3333, 0.6667, 0.5311], ["N", 0.3333, 0.1667, 0.5311], ["N", 0.5, 0.5, 0.5311], ["N", 0.6667, 0.8333, 0.5311], ["N", 0.5, 0.0, 0.5311], ["N", 0.6667, 0.3333, 0.5311], ["N", 0.8333, 0.6667, 0.5311], ["N", 0.8333, 0.1667, 0.5311], ["Ga", 0.0, 0.5, 0.4892], ["Ga", 0.1667, 0.8333, 0.4892], ["Ga", 0.0, 0.0, 0.4892], ["Ga", 0.1667, 0.3333, 0.4892], ["Ga", 0.3333, 0.6667, 0.4892], ["Ga", 0.3333, 0.1667, 0.4892], ["Ga", 0.5, 0.5, 0.4892], ["Ga", 0.6667, 0.8333, 0.4892], ["Ga", 0.5, 0.0, 0.4892], ["Ga", 0.6667, 0.3333, 0.4892], ["Ga", 0.8333, 0.6667, 0.4892], ["Ga", 0.8333, 0.1667, 0.4892], ["N", 0.1667, 0.6667, 0.4755], ["N", 0.3333, 1.0, 0.4755], ["N", 0.1667, 0.1667, 0.4755], ["N", 0.3333, 0.5, 0.4755], ["N", 0.5, 0.8333, 0.4755], ["N", 0.5, 0.3333, 0.4755], ["N", 0.6667, 0.6667, 0.4755], ["N", 0.8333, 1.0, 0.4755], ["N", 0.6667, 0.1667, 0.4755], ["N", 0.8333, 0.5, 0.4755], ["N", 0.0, 0.8333, 0.4755], ["N", 1.0, 0.3333, 0.4755], ["Ga", 0.1667, 0.6667, 0.4337], ["Ga", 0.3333, 1.0, 0.4337], ["Ga", 0.1667, 0.1667, 0.4337], ["Ga", 0.3333, 0.5, 0.4337], ["Ga", 0.5, 0.8333, 0.4337], ["Ga", 0.5, 0.3333, 0.4337], ["Ga", 0.6667, 0.6667, 0.4337], ["Ga", 0.8333, 1.0, 0.4337], ["Ga", 0.6667, 0.1667, 0.4337], ["Ga", 0.8333, 0.5, 0.4337], ["Ga", 0.0, 0.8333, 0.4337], ["Ga", 1.0, 0.3333, 0.4337], ["N", 0.0, 0.5, 0.42], ["N", 0.1667, 0.8333, 0.42], ["N", 0.0, 0.0, 0.42], ["N", 0.1667, 0.3333, 0.42], ["N", 0.3333, 0.6667, 0.42], ["N", 0.3333, 0.1667, 0.42], ["N", 0.5, 0.5, 0.42], ["N", 0.6667, 0.8333, 0.42], ["N", 0.5, 0.0, 0.42], ["N", 0.6667, 0.3333, 0.42], ["N", 0.8333, 0.6667, 0.42], ["N", 0.8333, 0.1667, 0.42], ["Ga", 0.0, 0.5, 0.3781], ["Ga", 0.1667, 0.8333, 0.3781], ["Ga", 0.0, 0.0, 0.3781], ["Ga", 0.1667, 0.3333, 0.3781], ["Ga", 0.3333, 0.6667, 0.3781], ["Ga", 0.3333, 0.1667, 0.3781], ["Ga", 0.5, 0.5, 0.3781], ["Ga", 0.6667, 0.8333, 0.3781], ["Ga", 0.5, 0.0, 0.3781], ["Ga", 0.6667, 0.3333, 0.3781], ["Ga", 0.8333, 0.6667, 0.3781], ["Ga", 0.8333, 0.1667, 0.3781], ["N", 0.1667, 0.6667, 0.3644], ["N", 0.3333, 1.0, 0.3644], ["N", 0.1667, 0.1667, 0.3644], ["N", 0.3333, 0.5, 0.3644], ["N", 0.5, 0.8333, 0.3644], ["N", 0.5, 0.3333, 0.3644], ["N", 0.6667, 0.6667, 0.3644], ["N", 0.8333, 1.0, 0.3644], ["N", 0.6667, 0.1667, 0.3644], ["N", 0.8333, 0.5, 0.3644], ["N", 0.0, 0.8333, 0.3644], ["N", 1.0, 0.3333, 0.3644], ["H", 0.3333, 1.0, 0.3426], ["H", 0.1667, 0.1667, 0.3426], ["H", 0.3333, 0.5, 0.3426], ["H", 0.5, 0.8333, 0.3426], ["H", 0.6667, 0.6667, 0.3426], ["H", 0.6667, 0.1667, 0.3426], ["H", 0.8333, 0.5, 0.3426], ["H", 0.0, 0.8333, 0.3426], ["H", 1.0, 0.3333, 0.3426], ["Ga", 0.0042, 0.5048, 0.0008], ["Ga", 0.171, 0.8353, 0.0011], ["Ga", 0.0035, 0.0033, 0.0022], ["Ga", 0.1749, 0.3363, 0.999], ["Ga", 0.3398, 0.6682, 0.0012], ["Ga", 0.3366, 0.169, 0.0009], ["Ga", 0.5026, 0.5008, 0.9999], ["Ga", 0.6718, 0.8363, 0.0004], ["Ga", 0.5048, 0.0038, 0.9993], ["Ga", 0.6721, 0.3403, 0.0012], ["Ga", 0.8342, 0.6698, 0.0002], ["Ga", 0.8394, 0.173, 0.9985], ["N", 0.1725, 0.6694, 0.0142], ["N", 0.3385, 0.0032, 0.0138], ["N", 0.1707, 0.1688, 0.0144], ["N", 0.3376, 0.5009, 0.0141], ["N", 0.5056, 0.8383, 0.0134], ["N", 0.5027, 0.3352, 0.0142], ["N", 0.6662, 0.6682, 0.0144], ["N", 0.8358, 0.0055, 0.0137], ["N", 0.6726, 0.1721, 0.0132], ["N", 0.8378, 0.5055, 0.0143], ["N", 0.0026, 0.8341, 0.0141], ["N", 0.0067, 0.337, 0.0127], ["Ga", 0.1674, 0.6669, 0.0557], ["Ga", 0.3344, 0.0006, 0.0555], ["Ga", 0.1675, 0.1674, 0.0558], ["Ga", 0.3338, 0.4996, 0.0556], ["Ga", 0.501, 0.8343, 0.0554], ["Ga", 0.5003, 0.3338, 0.0557], ["Ga", 0.6662, 0.6666, 0.0557], ["Ga", 0.8332, 0.001, 0.0555], ["Ga", 0.6678, 0.1673, 0.0551], ["Ga", 0.834, 0.501, 0.0558], ["Ga", 0.0001, 0.8329, 0.0557], ["Ga", 0.001, 0.3334, 0.0549], ["N", 0.0, 0.5, 0.0693], ["N", 0.1667, 0.8333, 0.0693], ["N", 0.0, 0.0, 0.0693], ["N", 0.1667, 0.3333, 0.0693], ["N", 0.3333, 0.6667, 0.0693], ["N", 0.3333, 0.1667, 0.0693], ["N", 0.5, 0.5, 0.0693], ["N", 0.6667, 0.8333, 0.0693], ["N", 0.5, 0.0, 0.0693], ["N", 0.6667, 0.3333, 0.0693], ["N", 0.8333, 0.6667, 0.0693], ["N", 0.8333, 0.1667, 0.0693], ["Ga", 0.0, 0.5, 0.1112], ["Ga", 0.1667, 0.8333, 0.1112], ["Ga", 0.0, 0.0, 0.1112], ["Ga", 0.1667, 0.3333, 0.1112], ["Ga", 0.3333, 0.6667, 0.1112], ["Ga", 0.3333, 0.1667, 0.1112], ["Ga", 0.5, 0.5, 0.1112], ["Ga", 0.6667, 0.8333, 0.1112], ["Ga", 0.5, 0.0, 0.1112], ["Ga", 0.6667, 0.3333, 0.1112], ["Ga", 0.8333, 0.6667, 0.1112], ["Ga", 0.8333, 0.1667, 0.1112], ["N", 0.1667, 0.6667, 0.1248], ["N", 0.3333, 1.0, 0.1248], ["N", 0.1667, 0.1667, 0.1248], ["N", 0.3333, 0.5, 0.1248], ["N", 0.5, 0.8333, 0.1248], ["N", 0.5, 0.3333, 0.1248], ["N", 0.6667, 0.6667, 0.1248], ["N", 0.8333, 1.0, 0.1248], ["N", 0.6667, 0.1667, 0.1248], ["N", 0.8333, 0.5, 0.1248], ["N", 0.0, 0.8333, 0.1248], ["N", 1.0, 0.3333, 0.1248], ["Ga", 0.1667, 0.6667, 0.1667], ["Ga", 0.3333, 1.0, 0.1667], ["Ga", 0.1667, 0.1667, 0.1667], ["Ga", 0.3333, 0.5, 0.1667], ["Ga", 0.5, 0.8333, 0.1667], ["Ga", 0.5, 0.3333, 0.1667], ["Ga", 0.6667, 0.6667, 0.1667], ["Ga", 0.8333, 1.0, 0.1667], ["Ga", 0.6667, 0.1667, 0.1667], ["Ga", 0.8333, 0.5, 0.1667], ["Ga", 0.0, 0.8333, 0.1667], ["Ga", 1.0, 0.3333, 0.1667], ["N", 0.0, 0.5, 0.1804], ["N", 0.1667, 0.8333, 0.1804], ["N", 0.0, 0.0, 0.1804], ["N", 0.1667, 0.3333, 0.1804], ["N", 0.3333, 0.6667, 0.1804], ["N", 0.3333, 0.1667, 0.1804], ["N", 0.5, 0.5, 0.1804], ["N", 0.6667, 0.8333, 0.1804], ["N", 0.5, 0.0, 0.1804], ["N", 0.6667, 0.3333, 0.1804], ["N", 0.8333, 0.6667, 0.1804], ["N", 0.8333, 0.1667, 0.1804], ["Ga", 0.0, 0.5, 0.2223], ["Ga", 0.1667, 0.8333, 0.2223], ["Ga", 0.0, 0.0, 0.2223], ["Ga", 0.1667, 0.3333, 0.2223], ["Ga", 0.3333, 0.6667, 0.2223], ["Ga", 0.3333, 0.1667, 0.2223], ["Ga", 0.5, 0.5, 0.2223], ["Ga", 0.6667, 0.8333, 0.2223], ["Ga", 0.5, 0.0, 0.2223], ["Ga", 0.6667, 0.3333, 0.2223], ["Ga", 0.8333, 0.6667, 0.2223], ["Ga", 0.8333, 0.1667, 0.2223], ["N", 0.1667, 0.6667, 0.236], ["N", 0.3333, 1.0, 0.236], ["N", 0.1667, 0.1667, 0.236], ["N", 0.3333, 0.5, 0.236], ["N", 0.5, 0.8333, 0.236], ["N", 0.5, 0.3333, 0.236], ["N", 0.6667, 0.6667, 0.236], ["N", 0.8333, 1.0, 0.236], ["N", 0.6667, 0.1667, 0.236], ["N", 0.8333, 0.5, 0.236], ["N", 0.0, 0.8333, 0.236], ["N", 1.0, 0.3333, 0.236], ["H", 0.3333, 1.0, 0.2578], ["H", 0.1667, 0.1667, 0.2578], ["H", 0.3333, 0.5, 0.2578], ["H", 0.5, 0.8333, 0.2578], ["H", 0.6667, 0.6667, 0.2578], ["H", 0.6667, 0.1667, 0.2578], ["H", 0.8333, 0.5, 0.2578], ["H", 0.0, 0.8333, 0.2578], ["H", 1.0, 0.3333, 0.2578], ["In", 0.1566, 0.981, 0.9374], ["Al", 0.433, 0.5247, 0.8344], ["O", 0.7259, 0.5399, 0.785], ["In", 0.3625, 0.5015, 0.6649], ["O", 0.8201, 0.515, 0.6819], ["O", 0.9451, 0.0456, 0.7023], ["Al", 0.064, 0.7143, 0.7215], ["In", 0.8432, 0.1182, 0.7286], ["O", 0.5458, 0.4807, 0.8559], ["O", 0.6887, 0.8432, 0.9601], ["O", 0.4438, 0.9582, 0.8688], ["O", 0.3304, 0.575, 0.7037], ["O", 0.2069, 0.1744, 0.6871], ["In", 0.6755, 0.4571, 0.8255], ["In", 0.1815, 0.67, 0.9413], ["O", 0.6775, 0.3667, 0.9616], ["Al", 0.0935, 0.0289, 0.7087], ["In", 0.6326, 0.1486, 0.8702], ["O", 0.1963, 0.174, 0.9163], ["O", 0.2412, 0.9578, 0.8992], ["O", 0.072, 0.5459, 0.7421], ["Al", 0.8472, 0.8533, 0.9437], ["In", 0.6878, 0.5374, 0.7097], ["O", 0.1255, 0.1461, 0.8126], ["O", 0.1863, 0.8401, 0.9618], ["O", 0.7735, 0.2351, 0.7054], ["O", 0.3881, 0.8565, 0.7033], ["O", 0.7906, 0.8303, 0.8058], ["O", 0.8507, 0.1889, 0.9581], ["O", 0.3409, 0.1317, 0.8445], ["O", 0.7015, 0.2831, 0.8363], ["O", 0.4865, 0.3307, 0.9153], ["O", 0.63, 0.2906, 0.6392], ["O", 0.0143, 0.0394, 0.6397], ["Al", 0.5167, 0.4744, 0.8927], ["O", 0.4956, 0.0362, 0.7466], ["Al", 0.5256, 0.4877, 0.7704], ["O", 0.3529, 0.411, 0.7528], ["O", 0.4475, 0.7625, 0.7539], ["O", 0.5676, 0.3717, 0.743], ["In", 0.882, 0.475, 0.7633], ["O", 0.3249, 0.0579, 0.7898], ["Al", 0.6906, 0.6802, 0.6517], ["O", 0.2058, 0.3363, 0.6399], ["In", 0.9669, 0.0813, 0.7838], ["O", 0.0579, 0.6623, 0.8844], ["O", 0.9294, 0.4755, 0.8078], ["In", 0.8834, 0.6834, 0.8904], ["Al", 0.0891, 0.27, 0.8363], ["O", 0.3454, 0.6625, 0.962], ["O", 0.0504, 0.8581, 0.708], ["O", 0.4784, 0.3324, 0.7987], ["O", 0.4539, 0.9953, 0.6426], ["O", 0.3635, 0.469, 0.9097], ["In", 0.0402, 0.5905, 0.842], ["O", 0.4843, 0.4411, 0.6904], ["O", 0.509, 0.5944, 0.8009], ["Al", 0.8388, 0.7978, 0.8389], ["Al", 0.3091, 0.2197, 0.8157], ["Al", 0.6805, 0.519, 0.9417], ["O", 0.733, 0.8167, 0.8644], ["O", 0.8629, 0.0035, 0.916], ["Al", 0.8708, 0.9996, 0.876], ["O", 0.2006, 0.3241, 0.9604], ["O", 0.2854, 0.3581, 0.8346], ["In", 0.6817, 0.012, 0.9333], ["In", 0.8251, 0.9988, 0.6657], ["O", 0.0466, 0.3852, 0.9144], ["In", 0.5414, 0.7332, 0.7153], ["Al", 0.8301, 0.2891, 0.811], ["In", 0.1784, 0.0793, 0.8732], ["O", 0.5019, 0.4862, 0.9597], ["O", 0.8403, 0.6763, 0.6391], ["Al", 0.97, 0.6419, 0.6593], ["O", 0.6462, 0.6171, 0.9132], ["In", 0.564, 0.0639, 0.7029], ["O", 0.8864, 0.6312, 0.7377], ["Al", 0.371, 0.8575, 0.741], ["In", 0.2189, 0.506, 0.8853], ["In", 0.867, 0.3777, 0.9313], ["In", 0.3752, 0.9651, 0.8248], ["In", 0.2826, 0.7853, 0.6652], ["O", 0.5329, 0.5459, 0.6371], ["O", 0.2204, 0.1005, 0.7379], ["O", 0.0945, 0.433, 0.8497], ["O", 0.1264, 0.7902, 0.6396], ["In", 0.5186, 0.1872, 0.9391], ["O", 0.2123, 0.7903, 0.8424], ["O", 0.2845, 0.7065, 0.9035], ["O", 0.9952, 0.9957, 0.9629], ["O", 0.3414, 0.1725, 0.9605], ["In", 0.5555, 0.8409, 0.8632], ["O", 0.9668, 0.4957, 0.6398], ["Al", 0.1801, 0.172, 0.6511], ["O", 0.7455, 0.052, 0.8679], ["O", 0.0395, 0.1641, 0.8687], ["In", 0.8285, 0.7475, 0.7668], ["O", 0.7739, 0.9703, 0.7623], ["O", 0.9598, 0.8323, 0.9206], ["O", 0.93, 0.2107, 0.8151], ["O", 0.69, 0.7107, 0.6883], ["O", 0.5255, 0.0233, 0.9599], ["O", 0.8445, 0.6388, 0.845], ["O", 0.5588, 0.8405, 0.9093], ["O", 0.336, 0.6583, 0.6415], ["In", 0.5954, 0.817, 0.7876], ["In", 0.1976, 0.454, 0.74], ["Al", 0.466, 0.1594, 0.6528], ["O", 0.0035, 0.5242, 0.9618], ["In", 0.4981, 0.669, 0.9345], ["O", 0.6783, 0.1925, 0.9133], ["O", 0.2024, 0.8251, 0.7495], ["O", 0.8216, 0.1648, 0.643], ["O", 0.702, 0.8357, 0.638], ["O", 0.745, 0.2663, 0.7772], ["In", 0.3766, 0.2784, 0.7173], ["Al", 0.3385, 0.3248, 0.9379], ["Al", 0.2467, 0.8191, 0.881], ["O", 0.0251, 0.2481, 0.7518], ["O", 0.0944, 0.6634, 0.6875], ["O", 0.9798, 0.9109, 0.8618], ["O", 0.7984, 0.6761, 0.9619], ["O", 0.7885, 0.4974, 0.9144], ["O", 0.4035, 0.6295, 0.858], ["O", 0.469, 0.1708, 0.6897], ["Al", 0.1906, 0.9703, 0.7626], ["O", 0.3239, 0.1627, 0.6364], ["O", 0.5309, 0.9092, 0.8182], ["In", 0.5346, 0.2073, 0.7703], ["In", 0.0291, 0.2013, 0.9318], ["In", 0.8102, 0.3334, 0.6651], ["O", 0.0208, 0.9186, 0.7731], ["O", 0.6686, 0.949, 0.7002], ["O", 0.6298, 0.6478, 0.7463]]}, "structure_after_r2scan": {"lattice_angstrom": [[9.567, 5.524, 0.0], [-9.567, 5.524, 0.0], [0.0, 0.0, 46.732]], "sites_fractional": [["Ga", 0.9962, 0.4976, 0.601], ["Ga", 0.1597, 0.828, 0.6013], ["Ga", 0.9961, 0.9993, 0.6001], ["Ga", 0.1684, 0.3349, 0.6004], ["Ga", 0.3315, 0.6631, 0.6017], ["Ga", 0.3294, 0.1639, 0.5964], ["Ga", 0.502, 0.5023, 0.5985], ["Ga", 0.6674, 0.8337, 0.5991], ["Ga", 0.4935, 0.9957, 0.6029], ["Ga", 0.6613, 0.3285, 0.6003], ["Ga", 0.8345, 0.6666, 0.5991], ["Ga", 0.8301, 0.1649, 0.6026], ["N", 0.1648, 0.663, 0.5871], ["N", 0.3284, 0.9939, 0.5866], ["N", 0.163, 0.1663, 0.5858], ["N", 0.3332, 0.5, 0.5864], ["N", 0.4978, 0.8324, 0.5881], ["N", 0.4982, 0.333, 0.5859], ["N", 0.6692, 0.6684, 0.5852], ["N", 0.8321, 0.0024, 0.5866], ["N", 0.6624, 0.161, 0.5874], ["N", 0.8283, 0.496, 0.5865], ["N", 0.9989, 0.8349, 0.5863], ["N", 0.9985, 0.3312, 0.5881], ["Ga", 0.1666, 0.6661, 0.5454], ["Ga", 0.3328, 0.998, 0.5449], ["Ga", 0.1656, 0.1668, 0.5444], ["Ga", 0.333, 0.5003, 0.5448], ["Ga", 0.4993, 0.8336, 0.5456], ["Ga", 0.5008, 0.334, 0.5444], ["Ga", 0.6676, 0.6673, 0.5442], ["Ga", 0.8335, 0.0011, 0.545], ["Ga", 0.6661, 0.1652, 0.5456], ["Ga", 0.8326, 0.4993, 0.5449], ["Ga", 0.0004, 0.834, 0.5448], ["Ga", 0.9995, 0.3329, 0.5457], ["N", 0.0, 0.5, 0.5311], ["N", 0.1667, 0.8333, 0.5311], ["N", 0.0, 0.0, 0.5311], ["N", 0.1667, 0.3333, 0.5311], ["N", 0.3333, 0.6667, 0.5311], ["N", 0.3333, 0.1667, 0.5311], ["N", 0.5, 0.5, 0.5311], ["N", 0.6667, 0.8333, 0.5311], ["N", 0.5, 0.0, 0.5311], ["N", 0.6667, 0.3333, 0.5311], ["N", 0.8333, 0.6667, 0.5311], ["N", 0.8333, 0.1667, 0.5311], ["Ga", 0.0, 0.5, 0.4892], ["Ga", 0.1667, 0.8333, 0.4892], ["Ga", 0.0, 0.0, 0.4892], ["Ga", 0.1667, 0.3333, 0.4892], ["Ga", 0.3333, 0.6667, 0.4892], ["Ga", 0.3333, 0.1667, 0.4892], ["Ga", 0.5, 0.5, 0.4892], ["Ga", 0.6667, 0.8333, 0.4892], ["Ga", 0.5, 0.0, 0.4892], ["Ga", 0.6667, 0.3333, 0.4892], ["Ga", 0.8333, 0.6667, 0.4892], ["Ga", 0.8333, 0.1667, 0.4892], ["N", 0.1667, 0.6667, 0.4755], ["N", 0.3333, 1.0, 0.4755], ["N", 0.1667, 0.1667, 0.4755], ["N", 0.3333, 0.5, 0.4755], ["N", 0.5, 0.8333, 0.4755], ["N", 0.5, 0.3333, 0.4755], ["N", 0.6667, 0.6667, 0.4755], ["N", 0.8333, 1.0, 0.4755], ["N", 0.6667, 0.1667, 0.4755], ["N", 0.8333, 0.5, 0.4755], ["N", 0.0, 0.8333, 0.4755], ["N", 1.0, 0.3333, 0.4755], ["Ga", 0.1667, 0.6667, 0.4337], ["Ga", 0.3333, 1.0, 0.4337], ["Ga", 0.1667, 0.1667, 0.4337], ["Ga", 0.3333, 0.5, 0.4337], ["Ga", 0.5, 0.8333, 0.4337], ["Ga", 0.5, 0.3333, 0.4337], ["Ga", 0.6667, 0.6667, 0.4337], ["Ga", 0.8333, 1.0, 0.4337], ["Ga", 0.6667, 0.1667, 0.4337], ["Ga", 0.8333, 0.5, 0.4337], ["Ga", 0.0, 0.8333, 0.4337], ["Ga", 1.0, 0.3333, 0.4337], ["N", 0.0, 0.5, 0.42], ["N", 0.1667, 0.8333, 0.42], ["N", 0.0, 0.0, 0.42], ["N", 0.1667, 0.3333, 0.42], ["N", 0.3333, 0.6667, 0.42], ["N", 0.3333, 0.1667, 0.42], ["N", 0.5, 0.5, 0.42], ["N", 0.6667, 0.8333, 0.42], ["N", 0.5, 0.0, 0.42], ["N", 0.6667, 0.3333, 0.42], ["N", 0.8333, 0.6667, 0.42], ["N", 0.8333, 0.1667, 0.42], ["Ga", 0.0, 0.5, 0.3781], ["Ga", 0.1667, 0.8333, 0.3781], ["Ga", 0.0, 0.0, 0.3781], ["Ga", 0.1667, 0.3333, 0.3781], ["Ga", 0.3333, 0.6667, 0.3781], ["Ga", 0.3333, 0.1667, 0.3781], ["Ga", 0.5, 0.5, 0.3781], ["Ga", 0.6667, 0.8333, 0.3781], ["Ga", 0.5, 0.0, 0.3781], ["Ga", 0.6667, 0.3333, 0.3781], ["Ga", 0.8333, 0.6667, 0.3781], ["Ga", 0.8333, 0.1667, 0.3781], ["N", 0.1667, 0.6667, 0.3644], ["N", 0.3333, 1.0, 0.3644], ["N", 0.1667, 0.1667, 0.3644], ["N", 0.3333, 0.5, 0.3644], ["N", 0.5, 0.8333, 0.3644], ["N", 0.5, 0.3333, 0.3644], ["N", 0.6667, 0.6667, 0.3644], ["N", 0.8333, 1.0, 0.3644], ["N", 0.6667, 0.1667, 0.3644], ["N", 0.8333, 0.5, 0.3644], ["N", 0.0, 0.8333, 0.3644], ["N", 1.0, 0.3333, 0.3644], ["H", 0.3333, 1.0, 0.3426], ["H", 0.1667, 0.1667, 0.3426], ["H", 0.3333, 0.5, 0.3426], ["H", 0.5, 0.8333, 0.3426], ["H", 0.6667, 0.6667, 0.3426], ["H", 0.6667, 0.1667, 0.3426], ["H", 0.8333, 0.5, 0.3426], ["H", 0.0, 0.8333, 0.3426], ["H", 1.0, 0.3333, 0.3426], ["Ga", 0.0022, 0.503, 0.0007], ["Ga", 0.1693, 0.8339, 0.0011], ["Ga", 0.0013, 0.0017, 0.0019], ["Ga", 0.1727, 0.3344, 0.9987], ["Ga", 0.3376, 0.6664, 0.001], ["Ga", 0.3344, 0.1671, 0.0008], ["Ga", 0.5006, 0.4989, 0.9997], ["Ga", 0.6694, 0.8341, 0.0003], ["Ga", 0.5029, 0.0021, 0.9994], ["Ga", 0.6699, 0.3384, 0.0012], ["Ga", 0.8321, 0.6681, 0.0001], ["Ga", 0.8371, 0.1711, 0.9985], ["N", 0.1706, 0.6678, 0.014], ["N", 0.3368, 0.0017, 0.0138], ["N", 0.1688, 0.1672, 0.0142], ["N", 0.3358, 0.4991, 0.0139], ["N", 0.5037, 0.8364, 0.0134], ["N", 0.5007, 0.3335, 0.0141], ["N", 0.6645, 0.6664, 0.0143], ["N", 0.8338, 0.0037, 0.0136], ["N", 0.6709, 0.1706, 0.0131], ["N", 0.836, 0.504, 0.0142], ["N", 0.0008, 0.8328, 0.0139], ["N", 0.0049, 0.3353, 0.0126], ["Ga", 0.1672, 0.6668, 0.0557], ["Ga", 0.3342, 0.0005, 0.0555], ["Ga", 0.1673, 0.1673, 0.0557], ["Ga", 0.3336, 0.4994, 0.0555], ["Ga", 0.5008, 0.8341, 0.0553], ["Ga", 0.5, 0.3337, 0.0557], ["Ga", 0.666, 0.6664, 0.0557], ["Ga", 0.833, 0.0008, 0.0555], ["Ga", 0.6675, 0.1671, 0.0551], ["Ga", 0.8338, 0.5009, 0.0557], ["Ga", 0.9998, 0.8328, 0.0557], ["Ga", 0.0009, 0.3332, 0.0549], ["N", 0.0, 0.5, 0.0693], ["N", 0.1667, 0.8333, 0.0693], ["N", 0.0, 0.0, 0.0693], ["N", 0.1667, 0.3333, 0.0693], ["N", 0.3333, 0.6667, 0.0693], ["N", 0.3333, 0.1667, 0.0693], ["N", 0.5, 0.5, 0.0693], ["N", 0.6667, 0.8333, 0.0693], ["N", 0.5, 0.0, 0.0693], ["N", 0.6667, 0.3333, 0.0693], ["N", 0.8333, 0.6667, 0.0693], ["N", 0.8333, 0.1667, 0.0693], ["Ga", 0.0, 0.5, 0.1112], ["Ga", 0.1667, 0.8333, 0.1112], ["Ga", 0.0, 0.0, 0.1112], ["Ga", 0.1667, 0.3333, 0.1112], ["Ga", 0.3333, 0.6667, 0.1112], ["Ga", 0.3333, 0.1667, 0.1112], ["Ga", 0.5, 0.5, 0.1112], ["Ga", 0.6667, 0.8333, 0.1112], ["Ga", 0.5, 0.0, 0.1112], ["Ga", 0.6667, 0.3333, 0.1112], ["Ga", 0.8333, 0.6667, 0.1112], ["Ga", 0.8333, 0.1667, 0.1112], ["N", 0.1667, 0.6667, 0.1248], ["N", 0.3333, 1.0, 0.1248], ["N", 0.1667, 0.1667, 0.1248], ["N", 0.3333, 0.5, 0.1248], ["N", 0.5, 0.8333, 0.1248], ["N", 0.5, 0.3333, 0.1248], ["N", 0.6667, 0.6667, 0.1248], ["N", 0.8333, 1.0, 0.1248], ["N", 0.6667, 0.1667, 0.1248], ["N", 0.8333, 0.5, 0.1248], ["N", 0.0, 0.8333, 0.1248], ["N", 1.0, 0.3333, 0.1248], ["Ga", 0.1667, 0.6667, 0.1667], ["Ga", 0.3333, 1.0, 0.1667], ["Ga", 0.1667, 0.1667, 0.1667], ["Ga", 0.3333, 0.5, 0.1667], ["Ga", 0.5, 0.8333, 0.1667], ["Ga", 0.5, 0.3333, 0.1667], ["Ga", 0.6667, 0.6667, 0.1667], ["Ga", 0.8333, 1.0, 0.1667], ["Ga", 0.6667, 0.1667, 0.1667], ["Ga", 0.8333, 0.5, 0.1667], ["Ga", 0.0, 0.8333, 0.1667], ["Ga", 1.0, 0.3333, 0.1667], ["N", 0.0, 0.5, 0.1804], ["N", 0.1667, 0.8333, 0.1804], ["N", 0.0, 0.0, 0.1804], ["N", 0.1667, 0.3333, 0.1804], ["N", 0.3333, 0.6667, 0.1804], ["N", 0.3333, 0.1667, 0.1804], ["N", 0.5, 0.5, 0.1804], ["N", 0.6667, 0.8333, 0.1804], ["N", 0.5, 0.0, 0.1804], ["N", 0.6667, 0.3333, 0.1804], ["N", 0.8333, 0.6667, 0.1804], ["N", 0.8333, 0.1667, 0.1804], ["Ga", 0.0, 0.5, 0.2223], ["Ga", 0.1667, 0.8333, 0.2223], ["Ga", 0.0, 0.0, 0.2223], ["Ga", 0.1667, 0.3333, 0.2223], ["Ga", 0.3333, 0.6667, 0.2223], ["Ga", 0.3333, 0.1667, 0.2223], ["Ga", 0.5, 0.5, 0.2223], ["Ga", 0.6667, 0.8333, 0.2223], ["Ga", 0.5, 0.0, 0.2223], ["Ga", 0.6667, 0.3333, 0.2223], ["Ga", 0.8333, 0.6667, 0.2223], ["Ga", 0.8333, 0.1667, 0.2223], ["N", 0.1667, 0.6667, 0.236], ["N", 0.3333, 1.0, 0.236], ["N", 0.1667, 0.1667, 0.236], ["N", 0.3333, 0.5, 0.236], ["N", 0.5, 0.8333, 0.236], ["N", 0.5, 0.3333, 0.236], ["N", 0.6667, 0.6667, 0.236], ["N", 0.8333, 1.0, 0.236], ["N", 0.6667, 0.1667, 0.236], ["N", 0.8333, 0.5, 0.236], ["N", 0.0, 0.8333, 0.236], ["N", 1.0, 0.3333, 0.236], ["H", 0.3333, 1.0, 0.2578], ["H", 0.1667, 0.1667, 0.2578], ["H", 0.3333, 0.5, 0.2578], ["H", 0.5, 0.8333, 0.2578], ["H", 0.6667, 0.6667, 0.2578], ["H", 0.6667, 0.1667, 0.2578], ["H", 0.8333, 0.5, 0.2578], ["H", 0.0, 0.8333, 0.2578], ["H", 1.0, 0.3333, 0.2578], ["In", 0.151, 0.9752, 0.937], ["Al", 0.4217, 0.5163, 0.8345], ["O", 0.7128, 0.5255, 0.7845], ["In", 0.358, 0.4946, 0.6645], ["O", 0.8115, 0.5069, 0.6815], ["O", 0.9361, 0.0333, 0.7024], ["Al", 0.0533, 0.6991, 0.7213], ["In", 0.8317, 0.1046, 0.7283], ["O", 0.5343, 0.4708, 0.8557], ["O", 0.6834, 0.8383, 0.9599], ["O", 0.4334, 0.9493, 0.8683], ["O", 0.3214, 0.5636, 0.7034], ["O", 0.197, 0.1602, 0.687], ["In", 0.6627, 0.4463, 0.8251], ["In", 0.1768, 0.6672, 0.941], ["O", 0.6726, 0.3623, 0.9614], ["Al", 0.0836, 0.0151, 0.7086], ["In", 0.6233, 0.1397, 0.8701], ["O", 0.1891, 0.1668, 0.9159], ["O", 0.2308, 0.9469, 0.8986], ["O", 0.0584, 0.5327, 0.7412], ["Al", 0.8418, 0.8487, 0.9435], ["In", 0.6767, 0.5253, 0.7093], ["O", 0.1178, 0.1403, 0.8119], ["O", 0.1815, 0.8364, 0.9617], ["O", 0.7663, 0.2249, 0.7048], ["O", 0.3818, 0.8451, 0.7029], ["O", 0.7767, 0.8128, 0.8056], ["O", 0.8448, 0.1836, 0.958], ["O", 0.3283, 0.12, 0.8437], ["O", 0.6936, 0.276, 0.8365], ["O", 0.4783, 0.3225, 0.9149], ["O", 0.6242, 0.2841, 0.639], ["O", 0.0095, 0.0333, 0.6393], ["Al", 0.5088, 0.4665, 0.8926], ["O", 0.4905, 0.0265, 0.7452], ["Al", 0.5133, 0.4749, 0.7699], ["O", 0.3411, 0.3993, 0.7521], ["O", 0.4381, 0.7514, 0.7537], ["O", 0.5558, 0.3591, 0.7427], ["In", 0.8679, 0.4599, 0.7624], ["O", 0.3184, 0.0368, 0.7884], ["Al", 0.6859, 0.6747, 0.6516], ["O", 0.1998, 0.3294, 0.6399], ["In", 0.9592, 0.0713, 0.7831], ["O", 0.0492, 0.652, 0.8837], ["O", 0.9222, 0.4647, 0.8066], ["In", 0.8775, 0.6762, 0.8902], ["Al", 0.0756, 0.2593, 0.8363], ["O", 0.34, 0.6587, 0.9618], ["O", 0.0403, 0.8445, 0.708], ["O", 0.4641, 0.3187, 0.7983], ["O", 0.4503, 0.9902, 0.6425], ["O", 0.3557, 0.4612, 0.9094], ["In", 0.0284, 0.5808, 0.841], ["O", 0.4743, 0.4272, 0.6898], ["O", 0.4945, 0.5802, 0.8006], ["Al", 0.8268, 0.7851, 0.8388], ["Al", 0.2993, 0.2162, 0.8166], ["Al", 0.676, 0.5153, 0.9417], ["O", 0.7216, 0.8065, 0.8641], ["O", 0.8537, 0.9949, 0.9158], ["Al", 0.8592, 0.9889, 0.8758], ["O", 0.1945, 0.3189, 0.96], ["O", 0.2735, 0.3499, 0.8358], ["In", 0.674, 0.0052, 0.9333], ["In", 0.8214, 0.994, 0.6652], ["O", 0.0354, 0.3732, 0.9136], ["In", 0.5322, 0.7237, 0.715], ["Al", 0.82, 0.279, 0.8108], ["In", 0.167, 0.0678, 0.8728], ["O", 0.4975, 0.482, 0.9595], ["O", 0.8364, 0.6726, 0.639], ["Al", 0.9631, 0.6348, 0.6591], ["O", 0.6388, 0.6096, 0.9129], ["In", 0.5563, 0.0531, 0.7015], ["O", 0.8747, 0.6184, 0.7373], ["Al", 0.3639, 0.8479, 0.7405], ["In", 0.2075, 0.4954, 0.8849], ["In", 0.8605, 0.3713, 0.9315], ["In", 0.3657, 0.9533, 0.8243], ["In", 0.275, 0.7754, 0.665], ["O", 0.5291, 0.5406, 0.6368], ["O", 0.2099, 0.0866, 0.738], ["O", 0.0805, 0.4218, 0.8494], ["O", 0.1217, 0.7841, 0.6394], ["In", 0.5133, 0.1823, 0.939], ["O", 0.2029, 0.7785, 0.8418], ["O", 0.2763, 0.6973, 0.9031], ["O", 0.99, 0.9917, 0.9626], ["O", 0.3358, 0.168, 0.9603], ["In", 0.5452, 0.8321, 0.8628], ["O", 0.9601, 0.4894, 0.6394], ["Al", 0.1748, 0.1651, 0.651], ["O", 0.7354, 0.0427, 0.8673], ["O", 0.0276, 0.1516, 0.8683], ["In", 0.818, 0.7348, 0.7665], ["O", 0.7656, 0.9554, 0.7618], ["O", 0.9534, 0.8265, 0.9203], ["O", 0.9184, 0.1984, 0.8147], ["O", 0.6788, 0.6991, 0.6882], ["O", 0.5201, 0.0191, 0.96], ["O", 0.8337, 0.6264, 0.8449], ["O", 0.5503, 0.8344, 0.9091], ["O", 0.3314, 0.6515, 0.6412], ["In", 0.5856, 0.8032, 0.7872], ["In", 0.1873, 0.444, 0.7394], ["Al", 0.4605, 0.1533, 0.6527], ["O", 0.0002, 0.5186, 0.9615], ["In", 0.4906, 0.6624, 0.9339], ["O", 0.6713, 0.1858, 0.9131], ["O", 0.1935, 0.8114, 0.7486], ["O", 0.8195, 0.1608, 0.6427], ["O", 0.6971, 0.8302, 0.638], ["O", 0.7317, 0.2535, 0.7774], ["In", 0.3654, 0.266, 0.7171], ["Al", 0.3311, 0.3179, 0.9375], ["Al", 0.2372, 0.8085, 0.8804], ["O", 0.0143, 0.2372, 0.7513], ["O", 0.0864, 0.6529, 0.6871], ["O", 0.9685, 0.8984, 0.8615], ["O", 0.7945, 0.6723, 0.9618], ["O", 0.7827, 0.4914, 0.9146], ["O", 0.3921, 0.6211, 0.8578], ["O", 0.4596, 0.1601, 0.6895], ["Al", 0.1803, 0.9549, 0.7623], ["O", 0.3193, 0.1576, 0.6362], ["O", 0.5195, 0.8948, 0.8177], ["In", 0.5214, 0.1928, 0.7697], ["In", 0.0214, 0.1927, 0.9316], ["In", 0.8046, 0.3267, 0.6649], ["O", 0.0115, 0.9048, 0.7735], ["O", 0.6616, 0.939, 0.6996], ["O", 0.6184, 0.6362, 0.7463]]}, "definitions": "The barrier for holes is the channel's valence edge less the insulator's, and that for electrons is the insulator's conduction edge less the channel's. By our own rule, the glass's valence edge passes over one filled level for every 20 anions, which in oxides usually puts it 0.2 to 0.7 eV under the highest, and with nitrogen can put it further. Its conduction edge passes over up to as many empty levels that are spread over fewer than ten atoms.", "run_times": ["r²SCAN and HSE06 on the channel's crystal (4 atoms): 11 s on 16 vCPUs (Intel Xeon).", "melt, quench and vibrations of the glass with PET-MAD, 6 runs (120 atoms): 2,015 to 5,563 s each on 4 vCPUs (AMD EPYC).", "r²SCAN relaxation of the glass in the DFT code, 6 runs (120 atoms): 135 to 402 s each on 16 vCPUs (Intel Xeon).", "levels of the glass in the DFT code, once with HSE06 and twice with dielectric-dependent PBE0, 6 runs (120 atoms): 400 to 632 s each on 16 vCPUs (Intel Xeon).", "melt and quench of the insulator on the channel with PET-MAD, 10 runs (302 atoms): 809 to 1,799 s each on 16 vCPUs (AMD EPYC, Intel Xeon).", "r²SCAN relaxation of the stack in the DFT code, 10 runs (392 atoms): 377 to 898 s each on 16 vCPUs (Intel Xeon)."]}